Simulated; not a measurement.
{"formula": "C13H13N3O3", "space_group": "P2_1", "property": "relaxed structure and formation energy", "method": {"name": "r²SCAN+rVV10", "program": "dft", "known_error": "On molecular and organic crystals with hydrogen in our tests, none with a Hubbard U, it put 14 formation energies 0.1 eV per atom below their measured enthalpies, and made volumes 5% too small, on average. Its competing phases and elements may have used any of our builds. Put on one zero, their energies agreed within 0.13 meV per atom in nine of ten, but about one magnetic run in fifty ended in another state."}, "notes": ["The hull is built from a list of measured and predicted phases of these elements, in the same method. Most of those were relaxed by a learned potential and then loosely by DFT, which in a few left the potential's cell as it was.", "The formation energy leaves out zero-point energy, which matters with so much hydrogen, and in our tests those of compounds rich in N–H bonds lay 0.06 to 0.19 eV per atom below their measured enthalpies.", "The cohesive energy is relative to free atoms, and not to free molecules.", "An organic compound can lie far above the hull and still keep, since its bonds change only over high barriers.", "The groups are judged by their atoms' distances, and leave out bonds to metals.", "A label such as C1 counts that element's sites, in the structure's order.", "The formation energy is relative to graphite, H₂ molecules, O₂ molecules and N₂ molecules.", "Our list of phases has no other structure of this formula, so none was compared.", "In a crystal of molecules, the gap in r²SCAN+rVV10 was typically 35 to 45% narrower than by G₀W₀ in our tests."], "structure": {"cell": {"a": 5.981, "b": 3.766, "c": 25.481, "beta": 91.27}, "sites": [["C", "2a", 0.0277, 0.0536, 0.4097], ["C", "2a", 0.0747, 0.3278, 0.8327], ["C", "2a", 0.0852, 0.8901, 0.363], ["C", "2a", 0.1316, 0.5, 0.7867], ["C", "2a", 0.1654, 0.1194, 0.9224], ["C", "2a", 0.1853, 0.0887, 0.4504], ["C", "2a", 0.2351, 0.2914, 0.8726], ["C", "2a", 0.302, 0.7622, 0.3568], ["C", "2a", 0.3646, 0.5864, 0.307], ["C", "2a", 0.4016, 0.9623, 0.4441], ["C", "2a", 0.4506, 0.4188, 0.8642], ["C", "2a", 0.4594, 0.7986, 0.3976], ["C", "2a", 0.4934, 0.5832, 0.8167], ["H", "2a", 0.0375, 0.3573, 0.6686], ["H", "2a", 0.009, 0.5388, 0.7554], ["H", "2a", 0.0918, 0.7225, 0.1626], ["H", "2a", 0.1396, 0.6586, 0.5859], ["H", "2a", 0.1397, 0.2188, 0.4866], ["H", "2a", 0.1729, 0.7514, 0.003], ["H", "2a", 0.1762, 0.1301, 0.0347], ["H", "2a", 0.396, 0.8413, 0.7271], ["H", "2a", 0.3429, 0.1888, 0.1922], ["H", "2a", 0.3735, 0.197, 0.6076], ["H", "2a", 0.4144, 0.8893, 0.1071], ["H", "2a", 0.4611, 0.2729, 0.9631], ["H", "2a", 0.5256, 0.9944, 0.4754], ["O", "2a", 0.0166, 0.4635, 0.0745], ["O", "2a", 0.2354, 0.5505, 0.2694], ["O", "2a", 0.4263, 0.9726, 0.6926], ["N", "2a", 0.2687, -0.0314, 0.0111], ["N", "2a", 0.3087, 0.1452, 0.9636], ["N", "2a", 0.3368, 0.6266, 0.7792]], "relaxed_in": "r²SCAN+rVV10", "before_relaxation": {"source": "a measured one from the Crystallography Open Database", "space_group": "P2_1", "cell": {"a": 6.132, "b": 3.888, "c": 25.815, "beta": 91.58}, "sites": [["C", "2a", 0.022, 0, 0.4043], ["C", "2a", 0.0714, 0.3504, 0.8352], ["C", "2a", 0.0878, 0.8454, 0.359], ["C", "2a", 0.1234, 0.5086, 0.7895], ["C", "2a", 0.1646, 0.1527, 0.9241], ["C", "2a", 0.1659, 0.0208, 0.4461], ["C", "2a", 0.228, 0.319, 0.8743], ["C", "2a", 0.2983, 0.7173, 0.3553], ["C", "2a", 0.3666, 0.5582, 0.3061], ["C", "2a", 0.3727, 0.8949, 0.4428], ["C", "2a", 0.4354, 0.4425, 0.8648], ["C", "2a", 0.4404, 0.7435, 0.3979], ["C", "2a", 0.4748, 0.594, 0.8178], ["H", "2a", 0.0095, 0.327, 0.6691], ["H", "2a", 0.0151, 0.5317, 0.7638], ["H", "2a", 0.0686, 0.7654, 0.1602], ["H", "2a", 0.1181, 0.5892, 0.5936], ["H", "2a", 0.1218, 0.1213, 0.4768], ["H", "2a", 0.1788, 0.7977, 0.0027], ["H", "2a", 0.1975, 0.1659, 0.0316], ["H", "2a", 0.3676, 0.7842, 0.722], ["H", "2a", 0.3854, 0.1751, 0.1882], ["H", "2a", 0.4182, 0.1586, 0.604], ["H", "2a", 0.4536, 0.923, 0.1102], ["H", "2a", 0.4683, 0.3078, 0.9654], ["H", "2a", 0.4689, 0.9116, 0.4712], ["O", "2a", 0.0121, 0.5033, 0.0717], ["O", "2a", 0.2495, 0.5369, 0.2672], ["O", "2a", 0.4304, 0.9433, 0.6921], ["N", "2a", 0.273, 0.0076, 0.012], ["N", "2a", 0.31, 0.179, 0.9639], ["N", "2a", 0.3218, 0.6299, 0.7803]]}}, "values": {"formation_energy_eV_per_atom": -0.21, "energy_above_hull_meV_per_atom": 210, "cohesive_energy_eV_per_atom": 5.01, "band_gap_eV": 2.49, "gap_is_direct": true, "least_direct_gap_eV": 2.49, "density_g_per_cm3": 1.5, "volume_Å3_per_atom": 8.97, "magnetic_order": "none", "covalent_groups_of_non_metals_per_formula_unit": {"C7H6O2": 1, "C6H7N3O": 1}, "dimensions_of_bonding": 0, "is_polar": true, "nearest_neighbours_Å": {"H–N": 1.02, "H–O": 1.03, "C–H": 1.08, "C–O": 1.23, "C–N": 1.33, "C–C": 1.39}, "neighbours": {"C1, C2, C3, C6, C10, C11 and C12": "1 H at 1.08 to 1.09 Å and 2 C at 1.39 to 1.40 Å (C–C–C 118 to 120°)", "C4 and C13": "1 H at 1.08 to 1.09 Å, 1 N at 1.33 Å and 1 C at 1.39 Å (N–C–C 122 to 123°)", "C5": "1 O at 1.24 Å, 1 N at 1.34 Å and 1 C at 1.49 Å", "C7 and C8": "3 C at 1.39 to 1.49 Å", "C9": "2 O at 1.23 and 1.32 Å (123° apart) and 1 C at 1.49 Å", "H1, H2, H3, H4, H5, H9, H10, H11 and H13": "1 C at 1.08 to 1.09 Å", "H6": "1 N at 1.02 Å, facing 1 O at 2.33 Å (N–H···O 117°)", "H7": "1 N at 1.03 Å, facing 1 O at 1.89 Å (N–H···O 175°)", "H8": "1 O at 1.03 Å, facing 1 N at 1.60 Å (O–H···N 177°)", "H12": "1 N at 1.03 Å, facing 1 N at 1.88 Å (N–H···N 159°)", "O1 and O2": "1 C at 1.23 to 1.24 Å", "O3": "1 H at 1.03 Å and 1 C at 1.32 Å", "N1": "2 H at 1.02 and 1.03 Å (107° apart) and 1 N at 1.41 Å", "N2": "1 H at 1.03 Å, 1 C at 1.34 Å and 1 N at 1.41 Å (C–N–N 121°)", "N3": "2 C at 1.33 Å (119° apart)"}, "lowest_mixture_of_other_formulas": [{"formula": "NH3·H2O", "space_group": "Pbca", "share_of_atoms": 0.438, "formation_energy_eV_per_atom": -0.675}, {"formula": "C", "share_of_atoms": 0.391}, {"formula": "NH4CH2O2N", "space_group": "Ibam", "share_of_atoms": 0.172, "formation_energy_eV_per_atom": -0.731, "structure_is_from": "the Materials Project"}], "energy_above_that_mixture_meV_per_atom": 210}, "measured": ["Measured at 173 K: a = 6.132 Å, b = 3.888 Å, c = 25.815 Å and β = 91.58° (Sarcevica et al., Crystal Growth & Design, 2013; COD 4507462). The relaxed volume is 6.7% smaller. In the measured cell, the relaxed fractional coordinates put every atom but H within 0.30 Å of its measured place, and every H within 0.47 Å. A measured place of H is often rough, above all where it was found with X-rays, which hardly see H and put it too near the atom that it is bonded to."], "notes_on_the_results": {"notes": ["DFT reaches this structure both by itself and after a learned potential has taken the relaxation's first steps. No distortion of lower symmetry was looked for, except any that an order of spins or orbitals brings, so the crystal may be unstable against one.", "Its volume ends 7% smaller than in the measured structure from which it began. The calculation leaves out thermal and zero-point expansion.", "The strongest bonds, judged by their lengths, form separate C₆H₇ON₃ and C₇H₆O₂ groups, and the shortest contact between those is H–N at 1.60 Å. Between atoms other than H it is O–N at 2.63 Å.", "No moments survive from a start with parallel spins.", "The band gap is direct, at the zone-boundary point k = (0.5, 0, 0). The valence bands are as high at the zone-boundary point k = (0.5, 0, −0.5), to within 0.01 eV. Here k is in the reciprocal axes of the conventional cell."]}, "run_times": {"relaxation_and_ground_state": ["The learned potential PET-MAD, first guess at the structure, which DFT may not use (64 atoms): 62 s on 4 vCPUs (AMD EPYC).", "r²SCAN+rVV10 single point, 2 runs (64 atoms, spin-polarised): 13 s (20 k-points) and 25 s (18 k-points) on 16 vCPUs.", "r²SCAN+rVV10 relaxation, 4 runs (64 atoms): from 17 s (20 k-points, 2 steps) to 50 s (18 k-points, 14 steps) on 16 vCPUs (Intel Xeon), summing to 2.4 min.", "r²SCAN+rVV10 single point with band energies, 2 runs (64 atoms, 20 k-points): 16 s (bands at 10 k-points) and 50 s (bands at 52 k-points) on 16 vCPUs (Intel Xeon).", "Together these used 71 vCPU-minutes."]}}